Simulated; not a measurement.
{"formula": "Ta3W2Cr", "space_group": "Cmmm", "property": "electric field gradients and quadrupole couplings", "method": {"name": "r²SCAN", "program": "dft", "known_error": "In our tests on 74 crystals, none a known magnet or with a U, 83 quadrupole couplings lay typically 10% from the measured ones, but small ones can be far off, and in four salts with nearly degenerate d orbitals Fe's Mössbauer splittings were mostly 1.6 to 3 times too large."}, "notes": ["Spin–orbit coupling is left out, which can move the gradients at and beside Ta and W. In our tests it moved some heavy elements' by next to nothing, and Bi's in Bi₂Se₃ by over half.", "The gradients are those of the magnetic state, whose order, uneven filling of the orbitals or slight distortion can give a site a gradient or an asymmetry that the structure's symmetry forbids.", "The remaining notes are on the crystal's structure and ground state.", "r²SCAN puts the magnetic metals Cr, Fe and Co too low in energy beside many of their compounds, so one that has been made can seem unstable, most of all where that element is among its competing phases.", "r²SCAN can give a metal moments that are too large, or that the real one lacks, and can choose the wrong order."], "caution": "Some of these results are doubtful; see the notes after them.", "structure": {"cell": {"a": 4.516, "b": 13.576, "c": 6.377}, "sites": [["Ta", "4k", 0, 0, 0.2523], ["Ta", "8n", 0, 0.332, 0.2539], ["W", "2b", 0.5, 0, 0], ["W", "2c", 0.5, 0, 0.5], ["W", "4i", 0, 0.1669, 0], ["Cr", "4j", 0, 0.1699, 0.5]], "relaxed_in": "r²SCAN", "starting_structure": "a calculated one from the Alexandria database"}, "values": {"sites": null}, "ground_state": {"method": "r²SCAN", "program": "dft", "energy_above_hull_meV_per_atom": 62, "magnetic_order": "antiferromagnetic"}, "notes_on_the_results": {"notes": ["The gradients are for atoms at rest. Vzz is the tensor's principal value of largest size, in 10²¹ V/m², and η its asymmetry. C_Q is the size of eQVzz/h, for ⁵³Cr, which has spin 3/2 and Q = −150 mb (Stone, IAEA, INDC(NDS)-0833, 2021). A site's number counts its element's sites in the structure's order. None is given as a value, since a gradient at Cr didn't settle.", "The gradient at Cr didn't settle, since its Vzz of about −0.28 changes by 0.08 on a coarser mesh of k-points.", "Vzz at other sites: Ta1 −4.50, Ta2 −2.67, W1 −1.78, W2 −4.50, W3 +3.18.", "At another element's site that isn't called unsure, a coarser mesh of k-points may change the gradient by up to a quarter, or by 0.04 × 10²¹ V/m² where it is small."]}, "run_times": {"this_property": ["r²SCAN single point with electric field gradients, 2 runs (24 atoms, spin-polarised): 59 s (240 k-points) and 2.0 min (576 k-points) on 16 vCPUs (AMD EPYC)."]}}